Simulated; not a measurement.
{"formula": "Na3Pb2PaSe6", "space_group": "C2/m", "property": "band gap", "method": {"name": "HSE06, without phonons or spin–orbit coupling, but for the values that name the coupling", "program": "dft", "known_error": "In our three tests on gaps that end in an empty f level, HSE06 without spin–orbit coupling lay 0 to 1.1 eV above the measured optical gap."}, "notes": ["The change that spin–orbit coupling makes to the gap is from HSE06 made self-consistent with it.", "Coordinates of k are in the reciprocal axes of the conventional cell.", "The remaining notes are on the crystal's structure and ground state.", "Few compounds of Pa have been made, so a missing competing phase is likelier than usual."], "structure": {"cell": {"a": 7.422, "b": 12.858, "c": 7.206, "beta": 110.29}, "sites": [["Na", "2a", 0, 0, 0], ["Na", "4g", 0, 0.3254, 0], ["Pb", "4h", 0, 0.1653, 0.5], ["Pa", "2d", 0, 0.5, 0.5], ["Se", "4i", 0.2739, 0, 0.7377], ["Se", "8j", 0.234, 0.3462, 0.7405]], "relaxed_in": "r²SCAN+rVV10", "starting_structure": "a calculated one from the Alexandria database"}, "values": {"band_gap_eV": 2.23, "gap_type": "indirect", "valence_top_at": "zone-boundary point k = (0, 1, 0)", "conduction_bottom_at": "zone-boundary point k = (0, 1, 0.5)", "least_direct_gap_eV": 2.27, "least_direct_gap_at": "zone-boundary point k = (0.5, 0.5, 0)", "band_gap_with_spin_orbit_eV": 2.08, "least_direct_gap_with_spin_orbit_eV": 2.12}, "ground_state": {"method": "r²SCAN+rVV10", "program": "dft", "energy_above_hull_meV_per_atom": 0, "band_gap_eV": 1.45, "band_gap_with_spin_orbit_eV": 1.28, "magnetic_order": "none"}, "run_times": {"this_property": ["HSE06 single point with band energies, 2 runs (12 atoms): 76 s (18 k-points, bands at 4 k-points) and 4.3 min (60 k-points, bands at 6 k-points) on 16 vCPUs (Intel Xeon).", "HSE06+SOC single point with band energies (12 atoms, 18 k-points, bands at 4 k-points): 10 min on 32 vCPUs (Intel Xeon).", "Together these used 6.8 vCPU-hours."]}}